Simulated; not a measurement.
{"formula": "RbBiS2", "space_group": "R-3m", "property": "Raman spectrum", "method": {"name": "harmonic modes at Γ, from force constants by displacements in r²SCAN+rVV10, and Born charges and Raman tensors by perturbation theory in r²SCAN, with Placzek's formula for a powder's areas at 532 nm and 300 K, off resonance", "program": "The DFT code, with our own scripts for the modes, their symmetries and their areas", "known_error": "In our tests on 40 insulators, half of 110 measured Raman lines were met within 1.4%, and nine in ten within 7%; the line of largest area was the one that is measured strongest in 8 of 10 crystals (whose spectra we took from memory), and no efficiency was set against a measured one."}, "notes": ["Strongest means of largest area. Widths aren't calculated, and a narrow line may stand taller.", "Only a few kinds of bond are examined in naming a mode's motion, so it may also stretch others.", "The vibrations are calculated without spin–orbit coupling, which can shift them with such heavy atoms.", "The remaining notes are on the crystal's structure and ground state.", "Without spin–orbit coupling, the gap in r²SCAN+rVV10 of a compound of Pb, Bi or Po can be far wider than the real one, as it is in PbTe and Bi₂Te₃.", "With spin–orbit coupling a gap in r²SCAN+rVV10 is usually too narrow, so it needn't be nearer the real one than the gap without."], "caution": "Some of these results are doubtful; see the notes after them.", "structure": {"cell": {"a": 4.131, "c": 23.009}, "sites": [["Rb", "3a", 0, 0, 0], ["Bi", "3b", 0, 0, 0.5], ["S", "6c", 0, 0, 0.2345]], "relaxed_in": "r²SCAN+rVV10", "starting_structure": "a calculated one from the Materials Project"}, "values": {"lines_allowed_by_symmetry": 2, "strongest_line_cm-1": 257, "strongest_line_percent_of_area": 78, "strongest_line_efficiency_1e-9_per_cm_per_sr": 390, "total_efficiency_1e-9_per_cm_per_sr": 500, "lines": [{"frequency_cm-1": 215, "symmetry": "Eg", "area_percent_of_strongest": 28, "kinetic_energy_and_motion": "S 100%; stretches Bi–S"}, {"frequency_cm-1": 257, "symmetry": "A1g", "area_percent_of_strongest": 100, "kinetic_energy_and_motion": "S 100%"}], "optical_modes_by_where_symmetry_allows_them": {"Raman": "A1g + Eg", "infrared": "2A2u + 2Eu"}, "mean_electronic_permittivity": 6.88}, "ground_state": {"method": "r²SCAN+rVV10", "program": "dft", "energy_above_hull_meV_per_atom": 0, "magnetic_order": "none"}, "notes_on_the_results": {"notes": ["In the vibration at 257 cm⁻¹, with the largest move of an atom taken as 0.1 Å, the first-order changes of length include +0.05 Å for Bi–S (2.85 Å long) and −0.07 Å for Rb–S (3.30 Å long).", "With a least direct gap of only 2.06 eV in r²SCAN+rVV10, the Raman strengths are rough, and in our test a gap of 1.2 eV gave ZnO the wrong strongest line. They grow fast as a gap narrows, so any error in the gap shows in them, and a laser of 2.33 eV that is near the real gap, or above it, gives other strengths, by resonance.", "A separate calculation of its harmonic spectrum, by frozen waves, found no imaginary mode at its own wavevectors.", "The remaining notes are on the crystal's structure and ground state.", "Learned potentials relaxed some other structures of this formula and put them higher, and DFT didn't calculate them, so one may still be lower."]}, "run_times": {"this_property": ["r²SCAN+rVV10 finite-difference Γ-point phonons with their ground state (4 atoms, 196 k-points): 13 s on 16 vCPUs (AMD EPYC).", "r²SCAN DFPT permittivity and Born charges with their ground state (4 atoms, 196 k-points, further k-points of its own for the field's response): 20 s on 4 vCPUs (AMD EPYC).", "r²SCAN DFPT Raman tensors and χ⁽²⁾ with their ground state (4 atoms, 6×6×6 k-mesh, 8×8×8 k-mesh for the density and further k-points of its own for the field's response): 43 s on 16 vCPUs (AMD EPYC).", "Together these used 16 vCPU-minutes."]}}